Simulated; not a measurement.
{"fragment": "HI", "formula": "HI", "covered_by": "cod*, 2 in the cell, or 1.3 a nm²", "abbreviations": {"cod": "1,5-cyclooctadiene, C8H12"}, "face": "Ru(0001)", "about": "Part of a network of reactions for the thermal atomic layer deposition of Ru on itself. The slab was cut from the crystal at rev-vdW-DF2's lattice (a = 2.711, c = 4.276 Å), and is 6.4 Å thick, with its lowest 50% of atoms held. In rev-vdW-DF2's tests of this slab with Cl, CO and an adatom, a finer k-mesh than the energies' moved an energy of adsorption by up to 0.01 eV (0.5%), a wider cell (where the site was the same) by 0.01 eV (0.6%), and more held layers by 0.07 eV (3.3%), where the percentages are of those energies' mean size.", "method": "Plane-wave PAW DFT in our DFT code. rev-vdW-DF2 made the structures and vibrations, from starts that learned potentials proposed, and r²SCAN+rVV10, optB88-vdW and RPBE are single points on those structures. optB88-vdW is close kin to rev-vdW-DF2, so their agreement shows little. RPBE has no dispersion, so it binds large fragments too weakly, to the slab and to each other. A star marks what is adsorbed. Energies are electronic, with no zero-point energy unless they say so. PET-MAD ran with D3 dispersion. The slab is Ru100, with its lowest 50 atoms held, in a cell of 1.59 nm² by 25 Å, with a dipole correction. Its k-mesh is 2×2 shifted for structures and 3×3 shifted for energies, which are extrapolated from a Gaussian smearing of 0.2 eV. Each energy had a search for lower electronic states. rev-vdW-DF2's also tested for a magnet, and the other methods have spin only where it found one. In a bond or a structure the slab's atoms are marked (s) and the layer's (l), and z is from the slab's highest atom under the layer alone. Atoms count as bonded within 1.22 times the sum of their covalent radii plus 0.1 Å, and hollows of different stacking aren't told apart. Wavenumbers are with the slab held still, so by the reduced mass the stretch of a bond to one of its atoms is too low, by up to about half where that atom is much the lighter. The layer is held still too, so the stretch of a heavy atom's bond to one of its light atoms can be several times too low. The layer's copies are spectators, and whatever the equation names is added to them. Every structure has that same count, which stay whole on the slab but are arranged anew, and its energy is taken against the layer alone, as its own search arranged it, which needn't be the lowest way. What is added can squeeze the spectators into the rest of a small cell, which can cost more than on a wide face at this coverage. Only a metal atom that is added, bare or in a complex, may bond to spectators, and not if one of its ligands is their like. Any other bond to one counts as another species, and so as another step. Whether such a layer would form, or last at a process's temperature, isn't tested here.", "the_layer_alone_in_rev-vdW-DF2": {"copies_by_their_bonds": {"C to 2 Ru (×4); H to 1 Ru (×4)": 1, "C to 1 Ru (×4); H to 1 Ru (×2)": 1}}, "known_errors": ["Against 9 binding energies of H, O and small molecules on Ru, Rh and Ir, derived from measurements, the mean absolute error was 0.33 eV (29% of the mean size) in rev-vdW-DF2, 0.49 (43%) in r²SCAN+rVV10, 0.33 (29%) in optB88-vdW and 0.29 (25%) in RPBE. In rev-vdW-DF2, all of them were too strong. RPBE's error is mostly that of NH₃ and two alkanes, which it binds too weakly or not at all. In rev-vdW-DF2, 7 differences between them of over 0.2 eV (0.61 on average) were 25% off, and 100% had the right sign. So rev-vdW-DF2 missed our pass mark (0.2 eV and 25%, with differences under 50% off and 85% right in sign). Trends between faces are barely tested. No measured case had a halogen, a precursor or a large ligand, or was on Mo or a compound.", "That check is of clean faces. Among spectators only two values were checked, water's binding among O on Ru and CO's barrier to burning among O on Rh (with 0.44 of a layer, against the measured 0.5), and the mean absolute error was 0.18 eV (20% of the mean size) in rev-vdW-DF2, 0.33 (37%) in r²SCAN+rVV10, 0.18 (21%) in optB88-vdW and 0.27 (30%) in RPBE. These are too few for a pass.", "A lower arrangement may exist. A fragment that is no step's reactant has seldom had such a start.", "Of 161 random states and tops on covered faces, a search twice as long from another seed found one lower by over 0.1 eV for 29 (18%), by 1.12 eV at most, and only a higher one for 25. It found one for 1 of the 2 that had none.", "In 14 random cases with no spin in the narrower cells, VASP's r²SCAN+rVV10 gave the saddles' heights over their two ends within 0.008 eV of this program's on average (1.0% of their mean size), and 0.04 eV at worst."], "search": "The learned potential PET-MAD relaxed 69 starts, and then 32 changes to the lowest. Some were set aside, as it broke up (29 starts). Another learned potential relaxed the lowest again. DFT relaxed 4 of the proposed structures.", "reaction": "HI(g) → HI*", "its_energy_eV": {"covered": {"rev-vdW-DF2": -0.75, "r²SCAN+rVV10": -0.86, "optB88-vdW": -0.72, "RPBE": 0.0, "range": "0.86 eV, 148% of their mean size (0.14 eV without RPBE)", "signs": "too near zero to tell"}, "clean": {"rev-vdW-DF2": -0.78, "r²SCAN+rVV10": -0.9, "optB88-vdW": -0.77, "RPBE": -0.17}}, "rise_from_the_clean_face_eV": {"rev-vdW-DF2": 0.03, "r²SCAN+rVV10": 0.03, "optB88-vdW": 0.05, "RPBE": 0.18, "range": "0.15 eV, of values near zero (0.02 eV without RPBE)", "signs": "too near zero to tell"}, "in_rev-vdW-DF2": {"bonded": "I to 3 Ru", "bonded_on_the_clean_face": "I to 1 Ru", "bonds_to_the_slab_Å": {"I1–Ru(s)": [2.71, 2.72, 3.13]}, "own_bonds_Å": {"I1–H2": 1.78}, "bader_charge_e": -0.03, "bader_charges_e": {"I1": 0.13, "H2": -0.16}, "work_function_eV": {"the_layer_alone": 3.68, "with_it": 3.55}, "wavenumbers_cm-1": "44 59 104 295 365 1305", "to_the_nearest_spectators_Å": ["H2–H(l) 2.56", "I1–H(l) 3.64"], "structure_Å": "I1 0.00 0.00 1.86; H2 -1.32 -0.82 2.72; Ru(s) 1.78 1.05 -0.49; Ru(s) 0.39 -1.32 -0.47; Ru(s) -0.99 1.03 -0.46; H(l) -3.55 -1.79 1.91; H(l) -0.82 -3.52 1.37"}, "notes": ["Some of the clean face's values are from a cell of another width."], "doubts": ["Some of these results are doubtful; see the notes after them."], "notes_on_the_results": {"doubts": ["In rev-vdW-DF2 2 of 3 starts of HI* on the clean face didn't stay as they were. The lowest of those became H* + I*, 2.30 eV below the given state, which may be short-lived."]}, "run_times": ["a search for a fragment's layers with the learned potential PET-MAD (260 atoms): 7,534 s on 16 vCPUs (AMD EPYC).", "anneals by molecular dynamics, and relaxations with a learned potential, and not DFT (140 atoms): 61 s on one shared H100.", "relaxations with a learned potential, and not DFT, 2 runs (140 to 142 atoms): 1 s each on one shared H100.", "rev-vdW-DF2 relaxation of a slab in our DFT code, 8 runs (140 to 142 atoms): 224 to 1,111 s each on 16 vCPUs (AMD EPYC, Intel Xeon).", "rev-vdW-DF2 single point on a slab in our DFT code, with a search for lower electronic states, 3 runs (140 to 142 atoms): 154 to 1,627 s each on 16 vCPUs (AMD EPYC, Intel Xeon).", "a search for a fragment's poses with the learned potential PET-MAD (102 atoms): 327 s on 16 vCPUs (Intel Xeon).", "a search for a fragment's poses among spectators with the learned potential PET-MAD (142 atoms): 401 s on 16 vCPUs (AMD EPYC).", "r²SCAN+rVV10 single point on a slab in our DFT code, with a search for lower electronic states, 2 runs (140 to 142 atoms): 366 to 619 s each on 16 vCPUs (AMD EPYC).", "optB88-vdW single point on a slab in our DFT code, with a search for lower electronic states, 2 runs (140 to 142 atoms): 165 to 169 s each on 16 vCPUs (AMD EPYC, Intel Xeon).", "RPBE single point on a slab in our DFT code, with a search for lower electronic states, 2 runs (140 to 142 atoms): 106 to 135 s each on 16 vCPUs (AMD EPYC, Intel Xeon).", "rev-vdW-DF2 force constants of an adsorbate by finite differences in our DFT code (142 atoms): 523 s on 16 vCPUs (Intel Xeon)."]}